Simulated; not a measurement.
{"formula": "C14H18N4Se2", "space_group": "P-1", "property": "effective masses", "method": {"name": "r²SCAN+rVV10 without spin–orbit coupling or phonons, as the bare bands' conductivity masses, averaged over each edge's carriers at 300 K", "program": "The DFT code and BoltzTraP2 26.3.1"}, "notes": ["A carrier's mass is the harmonic mean over directions.", "The distance to the next band is the least at one k-point, among the states within 0.1 eV of the edge.", "A density-of-states mass gives the effective density of states at 300 K, and can lie under the conductivity mass where a band isn't parabolic.", "Values are capped at 50 mₑ. A heavier mass is only rough, and the interpolation's noise can make it far too light.", "Coordinates of k are in the reciprocal axes of the conventional cell.", "The remaining notes are on the crystal's structure and ground state.", "In a crystal of molecules, the gap in r²SCAN+rVV10 was typically 35 to 45% narrower than by G₀W₀ in our tests."], "caution": "The crystal's structure or ground state is in some doubt; see the notes after the results.", "structure": {"cell": {"a": 8.406, "b": 8.504, "c": 10.561, "alpha": 88.05, "beta": 72.48, "gamma": 86.99}, "sites": [["C", "2i", -0.0583, 0.2201, 0.0228], ["C", "2i", -0.0119, 0.4086, 0.8421], ["C", "2i", 0.1252, 0.6823, 0.061], ["C", "2i", 0.0847, 0.2121, 0.3902], ["C", "2i", 0.0534, 0.0219, 0.7028], ["C", "2i", 0.1107, 0.9558, 0.2969], ["C", "2i", 0.0774, 0.7806, 0.6159], ["C", "2i", 0.1861, 0.0748, 0.3459], ["C", "2i", 0.1102, 0.2209, 1.0082], ["C", "2i", 0.1547, 0.394, 0.8354], ["C", "2i", 0.3548, 0.5736, 0.1364], ["C", "2i", 0.399, 0.7903, 0.9637], ["C", "2i", 0.4056, 0.1756, 0.4211], ["C", "2i", 0.4531, 0.9258, 0.2943], ["H", "2i", 0.0518, 0.5134, 0.2266], ["H", "2i", 0.1368, 0.8515, 0.8992], ["H", "2i", 0.1311, 0.3106, 0.4283], ["H", "2i", 0.1111, 0.1146, 0.7396], ["H", "2i", 0.1777, 0.8463, 0.2613], ["H", "2i", 0.1611, 0.1485, 0.0749], ["H", "2i", 0.3238, 0.4518, 0.128], ["H", "2i", 0.3039, 0.6062, 0.2412], ["H", "2i", 0.351, 0.9114, 0.9884], ["H", "2i", 0.4101, 0.7724, 0.8592], ["H", "2i", 0.3315, 0.1765, 0.526], ["H", "2i", 0.3984, 0.2949, 0.3802], ["H", "2i", 0.4471, 0.9011, 0.1951], ["H", "2i", 0.4196, 0.82, 0.357], ["H", "2i", 0.4898, 0.5809, 0.108], ["H", "2i", 0.5224, 0.7757, 0.9773], ["H", "2i", 0.4185, 0.0488, 0.7142], ["H", "2i", 0.4641, 0.8539, 0.5871], ["N", "2i", 0.1511, 0.8928, 0.6589], ["N", "2i", 0.2908, 0.6772, 0.0496], ["N", "2i", 0.2201, 0.305, 0.915], ["N", "2i", 0.3462, 0.0623, 0.3482], ["Se", "2i", 0.2072, 0.5903, 0.5446], ["Se", "2i", 0.3266, 0.5077, 0.7073]], "relaxed_in": "r²SCAN+rVV10", "starting_structure": "a measured one from the Crystallography Open Database"}, "values": {"electron_mass_mₑ": 12, "electron_masses_by_direction_mₑ": {"at 4° from the normal to the ac plane": 8.1, "at 7° from a": 9.8, "at 6° from the normal to the ab plane": "over 50"}, "electron_density_of_states_mass_mₑ": 8.3, "effective_density_of_conduction_states_at_300_K_per_cm3": 6.1e+20, "conduction_bottom_at": "zone-boundary point k = (0.5, 0, 0)", "distance_to_the_next_conduction_band_eV": 0.01, "hole_mass_mₑ": 6.5, "hole_masses_by_direction_mₑ": {"at 27° from [11−1]": 3.2, "at 25° from the normal to the ac plane": 7.6, "at 20° from c": "over 50"}, "hole_density_of_states_mass_mₑ": 6.9, "effective_density_of_valence_states_at_300_K_per_cm3": 4.6e+20, "valence_top_at": "zone-boundary point k = (0.5, 0, 0)", "distance_to_the_next_valence_band_eV": 0.0}, "ground_state": {"method": "r²SCAN+rVV10", "program": "dft", "energy_above_hull_meV_per_atom": 187, "magnetic_order": "none"}, "notes_on_the_results": {"notes": ["Electrons, whose edge lies at the zone-boundary point k = (0.5, 0, 0): 8.05 mₑ at 4° from the normal to the ac plane, 9.77 at 7° from a and 57 at 6° from the normal to the ab plane, with a harmonic mean of 12.3. Their density-of-states mass, with all bands and valleys, is 8.35 mₑ. At the edge's own wavevector, the next band lies 0.21 eV higher. Among the states within 0.1 eV of the edge, that vertical distance falls to about 0.01 eV.", "Holes, whose edge lies at the zone-boundary point k = (0.5, 0, 0): 3.21 mₑ at 27° from [11−1], 7.64 at 25° from the normal to the ac plane and 51 at 20° from c, with a harmonic mean of 6.49. Their density-of-states mass, with all bands and valleys, is 6.93 mₑ. At the edge's own wavevector, the next band lies 0.20 eV lower. Among the states within 0.1 eV of the edge, that vertical distance falls to zero.", "The remaining notes are on the crystal's structure and ground state.", "The crystal's relaxation moved far from the starting structure.", "Its volume ends 6% smaller than in the measured structure from which it began. The calculation leaves out thermal and zero-point expansion."], "on_the_method": {"known_error": "We have no test on crystals of molecules or on bands as narrow as its electrons' and holes', whose masses depend strongly on the functional, and whose real carriers often hop as small polarons."}}, "run_times": {"this_property": ["r²SCAN+rVV10 single point with band energies, 5 runs (76 atoms, 18 k-points): from 21 s (bands at 42 k-points) to 2.8 min (bands at 320 k-points) on 16 vCPUs, summing to 8.1 min.", "BoltzTraP2, band interpolation and Boltzmann transport (76 atoms, 7 bands, 564 irreducible k-points): 6 s on 4 vCPUs (AMD EPYC).", "Together these used 2.2 vCPU-hours."]}}